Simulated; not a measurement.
{"formula": "Cs2NiBr5", "space_group": "I4mm", "property": "band gap", "method": {"name": "HSE06, without phonons or spin–orbit coupling", "program": "dft", "known_error": "In our tests on 44 magnetic insulators of 3d metals, HSE06 missed the measured gap, mostly an edge of absorption, by 0.7 eV on average, and was usually too wide."}, "notes": ["The least direct gap is taken within one spin.", "HSE06 can hold up moments and open a false gap in a compound that is really a metal, as many with one d electron or a mixed valence are.", "Coordinates of k are in the reciprocal axes of the conventional cell.", "The remaining notes are on the crystal's structure and ground state.", "r²SCAN+U+rVV10 can choose the wrong magnetic order, or give one to a crystal that really has none."], "structure": {"cell": {"a": 7.527, "c": 10.152}, "sites": [["Cs", "4b", 0, 0.5, 0], ["Ni", "2a", 0, 0, 0.2149], ["Br", "2a", 0, 0, 0.9721], ["Br", "8c", 0.2239, 0.2239, 0.2514]], "relaxed_in": "r²SCAN+U+rVV10 (U = 2.4 eV on Ni)", "starting_structure": "a calculated one from the Open Quantum Materials Database"}, "values": {"band_gap_eV": 0.85, "gap_type": "indirect", "valence_top_at": "Γ", "conduction_bottom_at": "zone-boundary point k = (0.5, 0.5, 0.5)", "least_direct_gap_eV": 0.98, "least_direct_gap_at": "zone-boundary point k = (0.5, 0.5, 0)", "sizes_of_the_largest_moments_within_atomic_spheres_μB": {"Ni": 1.22}}, "ground_state": {"method": "r²SCAN+U+rVV10", "program": "dft", "energy_above_hull_meV_per_atom": 100, "band_gap_eV": 0.29, "magnetic_order": "ferromagnetic"}, "notes_on_the_results": {"notes": ["Both edges belong to the majority spin."]}, "run_times": {"this_property": ["HSE06 single point with band energies, 3 runs (8 atoms, 3×3×3 k-mesh, spin-polarised): from 28 s to 31 s (both of those: bands at 5 k-points) on 16 vCPUs (AMD EPYC), summing to 87 s.", "PBEsol+U single point, 2 runs (8 atoms, 2×2×2 k-mesh, spin-polarised): 6 s each on 4 vCPUs (AMD EPYC).", "PBEsol+U search for the lowest filling of the orbitals (8 atoms, 2×2×2 k-mesh, spin-polarised, light settings): 5 s on 4 vCPUs (AMD EPYC).", "Together these used 24 vCPU-minutes."]}}